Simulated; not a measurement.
{"formula": "Sr2Ga2F10·H2O", "space_group": "Cmce", "property": "Bader charges", "method": {"name": "r²SCAN, with Bader's analysis of the density", "program": "our DFT code", "known_error": "In our tests on over 100 crystals, our DFT code's and VASP's mean charges of an element differed by 0.01 e in the median, and by about 0.3 e at most, in perchlorates, where our DFT code's match a calculation with all the electrons."}, "notes": ["A Bader charge is not an oxidation state: in a salt it's usually smaller, and in an alloy it also counts how the atoms share the space.", "Our own script averages the atoms' charges, and gives any maximum of the density on a bond between two like atoms of a non-metal or metalloid to those atoms.", "The remaining notes are on the crystal's structure and ground state.", "The gap of a halide in r²SCAN is typically 25 to 35% too narrow, by our tests."], "structure": {"cell": {"a": 7.782, "b": 19.568, "c": 10.713}, "sites": [["Sr", "8e", 0.25, 0.22, 0.25], ["Sr", "8f", 0, 0.1186, 0.5468], ["Ga", "8e", 0.25, 0.0341, 0.25], ["Ga", "8f", 0, 0.182, 0.9356], ["O", "8f", 0, 0.0843, 0.9545], ["H", "16g", 0.1031, 0.0608, 0.9229], ["F", "8f", 0, 0.0295, 0.2134], ["F", "8f", 0, 0.1797, 0.7546], ["F", "8f", 0, 0.1995, 0.1084], ["F", "8f", 0, 0.2198, 0.4003], ["F", "16g", 0.2024, 0.1038, 0.3643], ["F", "16g", 0.2131, 0.0332, 0.6277], ["F", "16g", 0.2385, 0.1876, 0.9229]], "relaxed_in": "r²SCAN", "starting_structure": "a measured one from the Crystallography Open Database"}, "values": {"mean_charges_e": {"Sr": 1.75, "Ga": 2.19, "O": -1.26, "H": 0.67, "F": -0.8}, "mean_basin_volumes_Å3": {"Sr": 16.2, "Ga": 6.6, "O": 15.5, "H": 1.4, "F": 14.0}}, "ground_state": {"method": "r²SCAN", "program": "our DFT code", "energy_above_hull_meV_per_atom": 0, "magnetic_order": "none"}, "run_times": {"this_property": ["Our DFT code, r²SCAN single point with Bader charges (68 atoms, 48 k-points): 25 s on 16 vCPUs (AMD EPYC)."]}}